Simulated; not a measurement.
{"formula": "Co2IrPd", "space_group": "P4/mmm", "property": "Bader charges", "method": {"name": "r²SCAN, with Bader's analysis of the density", "program": "our DFT code", "known_error": "In our tests on over 100 crystals, our DFT code's and VASP's mean charges of an element differed by 0.01 e in the median, and by about 0.3 e at most, in perchlorates, where our DFT code's match a calculation with all the electrons."}, "notes": ["A Bader charge is not an oxidation state: in a salt it's usually smaller, and in an alloy it also counts how the atoms share the space.", "Our own script averages the atoms' charges, and gives any maximum of the density on a bond between two like atoms of a non-metal or metalloid to those atoms.", "Electrons between the atoms, as in an electride, count as an atom's unless the density has a maximum there.", "The values leave out spin–orbit coupling.", "The remaining notes are on the crystal's structure and ground state.", "r²SCAN puts the magnetic metals Cr, Fe and Co too low in energy beside many of their compounds, so one that has been made can seem unstable, most of all where that element is among its competing phases.", "The magnetic orders were compared without spin–orbit coupling, which is strong on Ir, and can change which is lowest.", "r²SCAN can give a metal moments that are too large, or that the real one lacks, and can choose the wrong order."], "values": {"mean_charges_e": {"Co": 0.47, "Ir": -0.55, "Pd": -0.4}, "mean_basin_volumes_Å3": {"Co": 10.3, "Ir": 16.4, "Pd": 15.6}}, "structure": {"cell": {"a": 2.692, "c": 7.256}, "sites": [["Co", "2g", 0, 0, 0.2447], ["Ir", "1c", 0.5, 0.5, 0], ["Pd", "1d", 0.5, 0.5, 0.5]], "relaxed_in": "r²SCAN", "starting_structure": "a calculated one from the Alexandria database"}, "ground_state": {"method": "r²SCAN", "program": "our DFT code", "energy_above_hull_meV_per_atom": 64, "magnetic_order": "ferromagnetic"}, "run_times": {"this_property": ["Our DFT code, r²SCAN single point with Bader charges (4 atoms, 3,888 k-points, spin-polarised): 3.0 min on 4 vCPUs (Intel Xeon)."]}}